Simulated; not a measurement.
{"step": "As–H → bare As + H on a nearby anion", "site": "a dangling bond on As, backed by one Al, one Ga and one In", "place": "1.1 Å into the In₀.₅Ga₀.₅As from interface 1, the upper As-terminated (001) face of In₀.₅Ga₀.₅As under Al₂O₃", "stack": "Al₂O₃ on As-terminated In₀.₅Ga₀.₅As(001)", "series": ["the step X–H → bare X + H on a nearby anion (X is the site's own atom), at the dangling bonds in a stack of Al₂O₃ on As-terminated In₀.₅Ga₀.₅As(001)"], "model": "The clean cell has 247 atoms and is 11.8 × 11.7 Å in the plane. It repeats 20 Å of In₀.₅Ga₀.₅As and 12 Å of amorphous Al₂O₃, with no vacuum. The cell is a periodic stack of 20 Å of In₀.₅Ga₀.₅As(001), at its own r²SCAN lattice in the plane, and 12 Å of amorphous Al₂O₃, of about 3.2 g/cm³. The alloy is ordered, with In and Ga in alternate planes that are normal to the interface. The channel's two faces have 13 As–Al and 4 As–H bonds, and 4 As–As between their own atoms. The film has just enough oxygen to close every shell. The learned potentials NEP89 and PET-MAD melted the film and cooled it over about 110 ps, with restraints that kept the faces' chosen bonds, the layers and a small dipole, and kept it from crystallising. It was chosen from several such quenches for a clean gap and a weak field in the channel, in r²SCAN. r²SCAN made and undid 12 defects in it, to let it settle, and relaxed its atoms and its period. A real interface has many local structures, and this is only one model. Its faces' As was allowed to bond to the film's metal but not to O, which sets a large dipole. Seven As atoms there are threefold. In HSE06 the film's bands, and probably its defects' levels with them, lie 1.7 eV lower against the channel than on a cation-terminated (001) face, and the barrier for electrons is 1.1 eV in place of 2.8. Measured barriers are nearer the latter.", "method": "Plane-wave PAW DFT in our DFT code, with waves that fade out about a cutoff of 510 eV and end at 561, the one k-point (¼, ¼, ¼) and 0.01 eV of Gaussian smearing. A model of springs sketched routes for this step, with its possible partners and the sides from which they meet. A learned potential followed those, and proposed 3 routes. The meta-GGA r²SCAN took a single point at each one's top, and relaxed the ends of the lowest 1, with all atoms free in a fixed lattice. It ran a climbing-image nudged elastic band of five inner images on 1 of them. The screened hybrid HSE06 then relaxed that route's ends and band again. The values in the double range-separated hybrid HISS are single points on HSE06's structures. The values in the GGA RPBE are single points on r²SCAN's structures. The periodic images of each stage's fitted dipole are removed by this study's own model of layered dielectrics. Every functional's start, top and end were solved with a search for lower electronic states. This is one step at one site of one model, and another mechanism can be lower. The energies have no vibrations, tunnelling or temperature.", "known_errors": "Against 10 measured activation energies of H₂'s reaction with dangling bonds and of the H's loss, with zero-point terms, HSE06 was 0.35 eV off on average (16% of their size). That missed our marks, but beat predicting no change between like cases. The others' mean misses were: HISS 0.36 eV (17%), r²SCAN 0.39 eV (18%). At the Si and Ge of a channel, its barriers counted from H₂ in the gas were on average 0.33 eV too low (21%), and its energies to free an H atom 0.48 eV too high (18%). Some of the measured barriers count from H₂ dissolved in the oxide, which could move that first error by 0.1 eV (6%) either way. Those are all in Si, SiGe, SiC or SiO₂, and no other material's, passivant's or step's energy was checked. In 162 cases drawn at random, a wider search from another seed found a top over 0.1 eV lower in r²SCAN for 11, by up to 1.05 eV (65% of its barrier). In 124 cases, VASP's r²SCAN barrier on the same structures differed by 0.01 eV on average (0.9%).", "notes": ["In r²SCAN the end lies under 0.03 eV below the top, and so is hardly a minimum."], "conventions": "The reaction energy is the end's less the start's. Each is this route's own local minimum, with the reactants or the products side by side, and their lowest form can lie well under it. Atoms keep their numbers in the clean stack, but for added ones and the site's own H, which follow those, and z runs across the layers. Each near atom is given in one periodic image, so a bond may cross the cell's edge. An IAO charge is an atom's charge in our DFT code's intrinsic atomic orbitals.", "bonds_in_HSE06": {"broken": ["As101–H248"], "formed": ["O247–H248"]}, "barrier_eV": {"HSE06": 0.84, "HISS": 0.96, "r²SCAN": 0.84, "RPBE": 0.8}, "reverse_barrier_eV": {"HSE06": 0.06, "HISS": 0.1, "r²SCAN": 0.02, "RPBE": 0.0}, "reaction_energy_eV": {"HSE06": 0.78, "HISS": 0.86, "r²SCAN": 0.83, "RPBE": 0.8}, "agreement_of_the_functionals": {"spread_of_the_barrier": "0.16 eV, or 19% of HSE06's barrier", "all_give_the_reaction_energy_one_sign": true}, "paths": {"HSE06": {"distance_along_it_angstrom": [0.0, 0.4, 0.74, 1.1, 1.5, 1.62, 1.94], "uncorrected_energy_eV": [0.0, 0.02, 0.14, 0.44, 0.84, 0.82, 0.79], "lengths_angstrom": {"As101–H248": [1.52, 1.52, 1.52, 1.57, 1.86, 1.97, 2.14], "O247–H248": [2.39, 2.29, 2.04, 1.7, 1.21, 1.1, 1.03]}}, "r²SCAN": {"distance_along_it_angstrom": [0.0, 0.32, 0.6, 0.91, 1.23, 1.57, 1.83], "uncorrected_energy_eV": [0.0, 0.01, 0.06, 0.23, 0.57, 0.85, 0.83], "lengths_angstrom": {"As101–H248": [1.52, 1.52, 1.52, 1.53, 1.61, 1.9, 2.09], "O247–H248": [2.4, 2.34, 2.19, 1.93, 1.59, 1.18, 1.06]}}}, "hydrogen's_vibrations_in_r²SCAN": {"moving_atoms_with_all_others_held": ["H248"], "harmonic_modes_per_cm": {"start": [606, 661, 2141], "top": ["621i", 1058, 1176], "end": [822, 1158, 1959]}, "zero_point_energy_to_add_eV": {"barrier": {"H": -0.073, "D": -0.052}, "reverse_barrier": {"H": -0.106, "D": -0.075}, "reaction_energy": {"H": 0.033, "D": 0.023}}}, "rates": {"about": "Estimates as (kT/h) exp(−barrier/kT), with any zero-point term above, and with no entropy or tunnelling. They are for atoms that already lie as at that end, so the supply of a reactant isn't in them. A barrier under 0.15 eV has none, nor has a path with no top between its ends, or an end that is held or that lies over a dip. The isotope ratio is from the harmonic partition functions of the modes above. An error of 0.1 eV is a factor of 18 at 125 °C, and of 6 at 400 °C.", "forward at 125 °C": {"log10_per_second": {"HSE06": 3.2, "HISS": 1.7, "r²SCAN": 3.2, "RPBE": 3.7}, "spread_in_decades": 2.0, "rate_over_that_with_D_for_every_moving_H": 2.2}, "forward at 400 °C": {"log10_per_second": {"HSE06": 7.4, "HISS": 6.5, "r²SCAN": 7.4, "RPBE": 7.7}, "spread_in_decades": 1.2, "rate_over_that_with_D_for_every_moving_H": 1.7}}, "electrons_in_HSE06": {"gap of In₀.₅Ga₀.₅As, eV": 0.52, "start": {"iao_charges": {"H248": 0.01, "As101": -0.12, "O247": -0.95}}, "top": {"iao_charges": {"H248": 0.24, "As101": -0.36, "O247": -0.84}}, "end": {"iao_charges": {"H248": 0.34, "As101": -0.43, "O247": -0.8}}}, "ends_in_HSE06": {"start": [{"atom": "H248", "bonds_angstrom": {"As101": 1.518}}, {"atom": "As101", "bonds_angstrom": {"H248": 1.518, "Ga94": 2.46, "Al236": 2.462, "In93": 2.693}, "bond_angles_degrees": [90.9, 93.1, 94.7, 112.7, 116.9, 129.6]}, {"atom": "O247", "bonds_angstrom": {"Al223": 1.696, "Al225": 1.705}, "bond_angles_degrees": [121.4]}], "end": [{"atom": "H248", "bonds_angstrom": {"O247": 1.032}}, {"atom": "As101", "bonds_angstrom": {"Al236": 2.392, "Ga94": 2.401, "In93": 2.64}, "bond_angles_degrees": [111.8, 111.9, 125.4]}, {"atom": "O247", "bonds_angstrom": {"H248": 1.032, "Al223": 1.784, "Al225": 1.806}, "bond_angles_degrees": [104.4, 110.2, 119.0]}]}, "near_atoms_in_HSE06_angstrom": {"start": {"H248": [-0.5, 0.05, -0.96], "O247": [0.68, -0.5, 1.05], "As101": [-1.61, 1.09, -0.93], "Al225": [-0.59, -1.34, 1.82], "Al223": [1.48, 0.79, 1.81], "Al236": [-1.46, 1.47, 1.5], "O116": [0.21, 2.07, 1.83], "O220": [-1.8, -0.1, 2.25], "As104": [1.72, -2.54, -0.79], "Ga94": [-0.23, 2.66, -2.23], "O145": [-1.98, -2.4, 1.49], "O186": [2.92, 1.69, 1.27], "In89": [2.84, -0.5, -2.09], "O243": [0.21, -2.13, 3.18], "In93": [-3.3, -0.47, -2.32], "O139": [1.57, 0.48, 3.59], "As86": [1.2, 1.07, -3.55], "O148": [-2.82, 2.52, 2.02], "As87": [-1.52, -1.74, -3.8], "Al155": [0.81, -1.16, 4.53], "O222": [4.05, -0.39, 2.58], "Al210": [0.91, -3.76, 2.97], "As98": [-4.36, 3.24, -0.94]}, "top, those over 0.1 Å from the start": {"H248": [0.0, 0.0, 0.0], "O247": [0.61, -0.44, 0.95], "As101": [-1.36, 0.93, -0.86], "In93": [-3.15, -0.45, -2.25]}, "end, those over 0.1 Å from the start": {"H248": [0.27, -0.15, 0.13], "As101": [-1.32, 0.86, -0.87], "Al236": [-1.51, 1.52, 1.42], "Ga94": [-0.23, 2.55, -2.19], "In93": [-3.16, -0.43, -2.25]}}, "in_a_second_code_eV": {"about": "r²SCAN single points on the same structures, over the start and uncorrected.", "VASP 6.6.1": {"top": 0.84, "end": 0.83}, "our DFT code": {"top": 0.85, "end": 0.83}}, "run_times": ["r²SCAN relaxation in our DFT code (247 atoms): 162 s on 16 vCPUs (AMD EPYC).", "r²SCAN single point with a search for lower states in our DFT code, 4 runs (247 atoms): 108 to 289 s each on 32 vCPUs (AMD EPYC, Intel Xeon).", "searches for saddles and their ends with a learned potential, and not DFT (247 atoms): 11 s on one shared H100.", "r²SCAN single point in our DFT code, 3 runs (247 atoms): 107 to 179 s each on 16 vCPUs (Intel Xeon).", "r²SCAN relaxation of a reaction's end in our DFT code, 2 runs (247 atoms): 142 to 151 s each on 16 vCPUs (AMD EPYC).", "r²SCAN elastic band in our DFT code (247 atoms): 533 s on 32 vCPUs (AMD EPYC).", "HSE06 relaxation in our DFT code (247 atoms): 280 s on 32 vCPUs (AMD EPYC).", "HSE06 single point with a search for lower states in our DFT code (247 atoms): 54 s on one H200.", "HSE06 relaxation of a reaction's end in our DFT code, 2 runs (247 atoms): 348 to 437 s each on 32 vCPUs (AMD EPYC, Intel Xeon).", "HSE06 elastic band in our DFT code (247 atoms): 108 s on one H100.", "HSE06 single point with a search for lower states in our DFT code, 2 runs (247 atoms): 53 to 60 s each on one H100.", "HSE06 single point with a search for lower states in our DFT code (247 atoms): 818 s on 60 vCPUs (AMD EPYC).", "HISS single point with a search for lower states in our DFT code, 3 runs (247 atoms): 771 to 2,285 s each on 60 vCPUs (AMD EPYC, Intel Xeon).", "HISS single point with a search for lower states in our DFT code (247 atoms): 81 s on one H200.", "RPBE single point with a search for lower states in our DFT code, 4 runs (247 atoms): 78 to 167 s each on 32 vCPUs (AMD EPYC, Intel Xeon).", "r²SCAN displacements of hydrogen in our DFT code, 3 runs (247 atoms): 341 to 1,082 s each on 16 vCPUs (AMD EPYC, Intel Xeon, Intel Xeon 6975P-C)."]}